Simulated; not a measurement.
{"formula": "Cs2KVF6", "space_group": "R-3m", "property": "dielectric response", "method": {"name": "r²SCAN+U (U = 1 eV on V) finite displacements for the vibrations and the Born charges, by forces and Berry phases, and HSE06 perturbation theory for the electronic permittivity, at 0 K, in its magnetic order", "program": "dft", "known_error": "In our tests of this method on magnetic insulators in which HSE06 gave a value, most of them with a U, the electronic permittivity was typically 5% from the measured one (12 crystals, whose mean errors reached 10%), and the static one typically 7% (15, many measured at room temperature, whose mean errors reached 21%)."}, "notes": ["Perturbation theory here doesn't take r²SCAN with spin, so the electronic permittivity is HSE06's, on the same structure.", "The indices and the reflectance, at normal incidence, hold well below the gap and above the vibrations, and the polarisability is by Clausius and Mossotti's relation. A single permittivity is a mean over directions, and the single index and the reflectance follow from the mean electronic permittivity. The principal indices are listed lowest first, and the birefringence is their spread.", "Tensors have x along a and y in the plane of a and b, and a Born tensor is that of the atom at its site's listed position, with a row for each direction of the field.", "The listed frequencies are harmonic, at Γ and transverse, with each degenerate set given once. Stability away from Γ wasn't calculated.", "The remaining notes are on the crystal's structure and ground state.", "In our tests on five chlorides and bromides, the gap in r²SCAN with a U was up to 1.5 eV too narrow. We have tested no fluoride, whose gap may be several eV too narrow.", "r²SCAN+U can choose the wrong magnetic order, or give one to a crystal that really has none.", "With a U, an order of the d orbitals can distort a crystal far more than it really does."], "caution": "The crystal's structure or ground state is in some doubt; see the notes after the results.", "structure": {"cell": {"a": 6.385, "c": 15.72}, "sites": [["Cs", "6c", 0, 0, 0.2492], ["K", "3a", 0, 0, 0], ["V", "3b", 0, 0, 0.5], ["F", "18h", 0.144, 0.856, 0.5719]], "relaxed_in": "r²SCAN+U (U = 1 eV on V)", "starting_structure": "a measured one from the Crystallography Open Database"}, "values": {"static_permittivity": 6.8, "electronic_permittivity": 2.23, "ionic_permittivity": 4.58, "refractive_index": 1.49, "principal_refractive_indices": [1.491, 1.494, 1.494], "birefringence": 0.003, "reflectance_below_the_gap": 0.039, "electronic_polarisability_Å3_per_formula_unit": 12.8, "static_permittivity_tensor": [[6.71, 0, 0], [0, 6.71, 0], [0, 0, 6.99]], "electronic_permittivity_tensor": [[2.23, 0, 0], [0, 2.23, 0], [0, 0, 2.22]], "born_charges_e": [{"site": "Cs", "mean": 1.33, "tensor": [[1.34, 0, 0], [0, 1.34, 0], [0, 0, 1.32]]}, {"site": "K", "mean": 1.3}, {"site": "V", "mean": 3.1, "tensor": [[3.08, 0, 0], [0, 3.08, 0], [0, 0, 3.15]]}, {"site": "F", "mean": -1.18, "tensor": [[-1.32, 0.24, -0.31], [0.24, -1.04, 0.18], [-0.32, 0.18, -1.18]]}], "infrared_active_frequencies_cm-1": [84, 85, 155, 164, 167, 270, 279, 479, 488], "permittivity_that_each_adds": [0.92, 1.72, 0.28, 0.43, 0.55, 0.04, 0.04, 0.2, 0.39], "other_optical_frequencies_cm-1": [65, 65, 70, 74, 190, 227, 227, 326, 521], "highest_polar_longitudinal_frequency_cm-1": 554}, "ground_state": {"method": "r²SCAN+U", "program": "dft", "energy_above_hull_meV_per_atom": 0, "magnetic_order": "ferromagnetic", "kind_of_order_is_decided_in_this_method": false}, "notes_on_the_results": {"notes": ["Of the 4.58 that the ions add to the mean permittivity, 1.72 comes from the vibration at 85 cm⁻¹ (kinetic energy 43% Cs, 33% F and 14% V), 0.92 from that at 84 cm⁻¹ (43% Cs, 35% F and 13% V) and 0.55 from that at 167 cm⁻¹ (61% K and 37% F). The polar vibrations' mean frequency, weighted by what each adds and taken over inverse squares, is 104 cm⁻¹.", "The lowest optical vibration's kinetic energy is 94% Cs, and the highest one's 100% F.", "The structure's symmetry forbids piezoelectricity.", "For comparison, the crystal was relaxed again and calculated wholly in PBEsol, with a U of 2.4 eV on V. Its volume there is 1.2% smaller. Its gap on the k-mesh is then 1.86 eV. That gives a mean electronic permittivity of 2.42 and a static one of 8.31, with the lowest vibration at 51 cm⁻¹. That relaxation, and any run in PBEsol with phonons or Berry phases, count in this record's times, but not in its values.", "The remaining notes are on the crystal's structure and ground state.", "The crystal's structure is within 0.1 Å of space group Fm-3m.", "The crystal's relaxation began in space group Fm-3m with 10 atoms in the primitive cell, and didn't keep that symmetry.", "The magnetic order is undecided, since the lowest states are too close to rank with confidence."]}, "run_times": {"this_property": ["r²SCAN+U finite-difference Γ-point phonons with their ground state (10 atoms, 108 k-points, spin-polarised): 2.8 min on 16 vCPUs (AMD EPYC).", "r²SCAN+U single point with Berry-phase polarisation, 7 runs (10 atoms, 5×5×5 k-mesh, spin-polarised): 13 to 40 s each on 4 vCPUs (AMD EPYC), summing to 3.5 min.", "r²SCAN+U single point with Berry-phase polarisation, 2 runs (10 atoms, 5×5×5 k-mesh, spin-polarised): 18 to 22 s each on 16 vCPUs (AMD EPYC).", "HSE06 single point (10 atoms, 3×3×3 k-mesh, spin-polarised): 43 s on 16 vCPUs (AMD EPYC).", "HSE06 DFPT permittivity and Born charges with their ground state (10 atoms, 3×3×3 k-mesh, further k-points of its own for the field's response, spin-polarised): 2.5 min on 16 vCPUs (AMD EPYC).", "PBEsol+U single point, 4 runs (10 atoms, spin-polarised): from 6 s to 8 s (both of those: 4×4×4 k-mesh) on 4 vCPUs (AMD EPYC), summing to 27 s.", "PBEsol+U search for the lowest filling of the orbitals, 2 runs (10 atoms, 16 k-points, spin-polarised, light settings): 4 to 12 s each on 4 vCPUs (AMD EPYC).", "PBEsol+U relaxation (10 atoms, 4×4×4 k-mesh, spin-polarised, 7 steps): 17 s on 4 vCPUs (AMD EPYC).", "PBEsol+U relaxation (10 atoms, 6×6×6 k-mesh, spin-polarised, 2 steps): 8 s on 16 vCPUs (AMD EPYC).", "PBEsol+U single point with band energies, 2 runs (10 atoms, 6×6×6 k-mesh, spin-polarised): 21 s (bands at 20 k-points) and 26 s (bands at 60 k-points) on 4 vCPUs (AMD EPYC).", "PBEsol+U DFPT Γ-point phonons, permittivity and Born charges with their ground state (10 atoms, 108 k-points, further k-points of its own for the field's response, spin-polarised): 57 s on 16 vCPUs (AMD EPYC).", "Together these used 2.4 vCPU-hours."]}}